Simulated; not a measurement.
{"formula": "V3Ir", "space_group": "Pm-3n", "property": "relaxed structure and ground state", "method": {"name": "RPBE", "program": "dft", "in_general": "The crystal is relaxed with density functional theory in a plane-wave PAW code, using RPBE, a GGA functional, with spin. DFT starts from a learned potential's guess (PET-MAD or PET-OMat) where that lies near the starting structure, and from the starting structure too where the guess goes far. A few collinear magnetic orders are tried wherever a moment survives, and the relaxation keeps the starting symmetry unless such an order lowers it. All this is at 0 K, for perfectly ordered crystals, without zero-point energy, spin–orbit coupling, a Hubbard U or long-range dispersion forces."}, "structure": {"cell": {"a": 4.811}, "sites": [["V", "6c", 0.25, 0, 0.5], ["Ir", "2a", 0, 0, 0]], "relaxed_in": "RPBE", "starting_structure": "a measured one from the Crystallography Open Database", "before_relaxation": {"space_group": "Pm-3n", "cell": {"a": 4.786}, "sites": [["V", "6c", 0.25, 0, 0.5], ["Ir", "2a", 0, 0, 0]]}}, "values": {"volume_Å3_per_atom": 13.92, "density_g_per_cm3": 10.29, "formation_energy_eV_per_atom": -0.502, "band_gap_eV": 0.0, "magnetic_order": "none"}, "measured": ["Measured at an unlisted temperature: a = 4.786 Å (Giessen et al., Journal of the Less-Common Metals 13, 62, 1967; COD 1523683). The relaxed volume is 1.6% larger."], "notes_on_the_results": {"notes": ["Relaxed V₃Ir: space group Pm-3n, 8 atoms in the primitive cell, 13.92 Å³ per atom, 10.29 g/cm³", "Neighbours: V has 10 V (2 at 2.41 and 8 at 2.95 Å) and 4 Ir at 2.69 Å. Ir has 12 V at 2.69 Å [icosahedron].", "Formation energy: −0.502 eV per atom, from bcc V (space group Im-3m) and fcc Ir (space group Fm-3m).", "Magnetism: no moments. No lower state came from starting with parallel or opposed spins.", "Band gap (RPBE): none, so it is a metal. The density of states at the Fermi level, averaged over about 0.1 eV, is 0.57 per eV per atom."]}, "run_times": {"this_calculation": ["RPBE single point, 10 runs: from 3 s (8 atoms, 5×5×5 k-mesh, spin-polarised) to 51 s (16 atoms, 250 k-points, spin-polarised, light settings) on 4 vCPUs, summing to 3.4 min.", "RPBE single point (16 atoms, 250 k-points, spin-polarised, light settings): 13 s on 16 vCPUs (AMD EPYC).", "RPBE relaxation (8 atoms, 500 k-points, 5 steps): 20 s on 4 vCPUs (Intel Xeon).", "RPBE single point with band energies, 2 runs (8 atoms, 500 k-points, bands at 85 k-points): 7 to 15 s each on 4 vCPUs.", "Together these used 20 vCPU-minutes."]}}